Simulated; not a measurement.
{"formula": "AuCl3", "space_group": "P2_1/c", "property": "band gap", "method": {"name": "HSE06, without phonons or spin–orbit coupling, but for the values that name the coupling", "program": "dft", "known_error": ""}, "notes": ["HSE06's band edges were sought on its k-mesh, at points where the ground state's bands lie at or near their edges, and where its own levels pointed to a narrower gap. So a place that symmetry doesn't fix is usually taken from those bands, and is only rough.", "The change that spin–orbit coupling makes to the gap is from HSE06 made self-consistent with it.", "Coordinates of k are in the reciprocal axes of the conventional cell."], "structure": {"cell": {"a": 6.447, "b": 10.945, "c": 6.273, "beta": 112.12}, "sites": [["Au", "4e", 0.0301, 0.0881, 0.239], ["Cl", "4e", 0.2112, 0.661, 0.1058], ["Cl", "4e", 0.2645, 0.0042, 0.0661], ["Cl", "4e", 0.3222, 0.1709, 0.53]], "relaxed_in": "r²SCAN+rVV10", "starting_structure": "a measured one from the Crystallography Open Database"}, "values": {"band_gap_eV": 2.35, "gap_type": "indirect", "valence_top_at": "Γ", "conduction_bottom_at": "near k = (0.42, 0, −0.56)", "least_direct_gap_eV": 2.52, "least_direct_gap_at": "near k = (0.56, 0, −0.22)", "band_gap_with_spin_orbit_eV": 2.4, "least_direct_gap_with_spin_orbit_eV": 2.52}, "ground_state": {"method": "r²SCAN+rVV10", "program": "dft", "energy_above_hull_meV_per_atom": 0, "band_gap_eV": 1.4, "band_gap_with_spin_orbit_eV": 1.38, "magnetic_order": "none"}, "run_times": {"this_property": ["HSE06 single point with band energies (16 atoms, 40 k-points, bands at 6 k-points): 25 s on 32 vCPUs (AMD EPYC).", "HSE06 single point with band energies (16 atoms, 12 k-points, bands at 2 k-points): 17 s on 16 vCPUs (AMD EPYC).", "HSE06+SOC single point with band energies (16 atoms, 12 k-points, bands at 2 k-points): 65 s on 32 vCPUs (AMD EPYC).", "Together these used 53 vCPU-minutes."]}}